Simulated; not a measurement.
{"title": "A matched pair for the selective deposition of HfO₂: Hf(OiPr)₄, with no inhibitor, on Cu(111) and on TiO₂", "precursor": "Hf(OiPr)₄ [tetraisopropoxohafnium]", "series": ["Selective deposition: each precursor, with no inhibitor, on two surfaces. The first is bare Cu(111), and the second is amorphous TiO₂ with 4.1 OH per nm²", "Selective deposition: Hf(OiPr)₄ [tetraisopropoxohafnium], with no inhibitor, on two surfaces. The first is bare Cu(111), and the second is each member in turn"], "method": "Plane-wave PAW DFT, on periodic slabs. Learned potentials quenched any glass and proposed the poses and paths, and r²SCAN+rVV10 refined the lowest, so it gives the structures, bond lengths and charges. The other functionals' energies are single points on those structures, with hybrids only where the slab has a gap. A lower pose or path may exist, and only a few sorts of first reaction were searched.", "known_errors": "Such calculations failed our test of whether they predict a measured selectivity. A kinetic rule, which we fixed beforehand, turned their energies into a call of growth on one surface, on the other, or with no selectivity. It was right for 22 of 50 published cases (44%), where always saying “no selectivity” is right for 25. Of the 25 selective cases it got 6 and had 3 backwards, and it called 9 of the other 25 selective. Where all the functionals agreed it was right for 19 of 38. On 24 further cases it got 11, as does that same guess. This tests the slabs, the energies and that rule together, and says nothing of any one energy's accuracy. The simpler comparisons of rates that are given here weren't tested themselves, and neither they nor the methods' agreement should be read as a forecast of whether or where a film grows. Each surface is one small, ideal patch, which is taken to stay as it is. A rate is that of the most reactive site that was found, however scarce, so a face with few such sites can seem as reactive as one with many. Steps, grain boundaries, dirt, later reactions, the precursor's decomposition in the gas and the growth of nuclei are left out, so a ratio of first steps' rates isn't a film's selectivity. This method's transition states missed our check against measurements: r²SCAN+rVV10 put 18 of 19, mostly of small molecules on silicon and metals, lower against the gas than experiments do, and was off by 0.38 eV on average (76% of their mean size, or 3.7 decades in a rate at 250 °C), and rev-vdW-DF2 by 0.30 eV (59%). A second check judged r²SCAN+rVV10's mean errors by pass marks that we fixed beforehand. Its measurements are mostly of small molecules, and its desorptions mostly of weakly bound ones, near 200 K. The 55 free-energy barriers to desorption from metals were 22% off, mostly too high, which passes, but is no better than guessing one value for all (rev-vdW-DF2 was 30% off, mostly too low, and misses). Without Au and Ag r²SCAN+rVV10's error is 32%, which would miss. The 31 on bare oxides and graphite were 18% off, which passes (rev-vdW-DF2 was 29% off, and misses). The 20 prefactors of desorption were 1.5 decades off, mostly too high, which only just passes, but is no better than guessing one value for all. The 16 free-energy barriers to a first reaction on metals were 26% off, mostly too low, which misses (rev-vdW-DF2 was 26% off, mostly too low, and misses). The 14 free-energy barriers to a layer's decomposition on metals were 51% off, mostly too high, which misses, and is no better than guessing one value for all (rev-vdW-DF2 was 50% off, and misses). The worst was four times too high, in a perfect layer that left its fragments no free site, and 3 more layers gave no value. The 10 chances that a precursor reacts at a collision were 4.2 decades off, too high in 8, which misses, and is no better than guessing one value for all (rev-vdW-DF2 was 4.0 decades off, too high in 8, and misses). About half of those references are our estimates from the dose that saturates a face, whereas the calculation is for its best site. The 12 chances that H₂ or CH₄ reacts at a collision with a metal were 1.6 decades off, too high in 12, which passes (rev-vdW-DF2 was 1.0 decades off, too high in 10, and passes). The 43 full layers' densities were 27% off, which misses. On metals the outcome was right for 42 of 43 molecules that react on heating, and 18 of 27 that leave whole, which misses. Another 5 of its slowest cases hadn't ended. No rate was checked for a precursor of Mo, Ru or Hf, on a native oxide, or for any precursor on a layer.", "definitions": "Energies are electronic ones, in eV, with no zero-point term. A binding energy, a top and a reaction energy count from the surface and the molecule apart, and are negative where they lie lower. A reaction's top is its highest saddle, or what stands in for one, and its products may lie higher still. Its barrier is that top above the whole molecule's bound state, as it's given. No barrier was searched between that state and the gas or a path's start, so the desorption barrier is taken as the binding's size. A reaction's values are those of the site where its path was followed, and its product may lie lower at another. A table of the fastest reaction's rates takes each method's own fastest at each temperature. A star marks what is bound to the surface, and ·H a molecule or ligand that has taken up a hydrogen.", "rates": {"about": "Rates are by transition-state theory, from each named method's energies on r²SCAN+rVV10's structures, with a value for each temperature. The spread is the range of the methods' logarithms. rev-vdW-DF2 and optB88-vdW are close kin, so their agreement shows little. Gases are ideal, with their translation, rigid rotation, symmetry number and spin. Calculated vibrations are r²SCAN+rVV10's harmonic ones, of the whole molecule and of the surface's light atoms that it engages. A small imaginary one counts as real, and any under 50 cm⁻¹ is raised to that. Every site is taken to cover 0.2 nm², to match the calculated one, to ignore its neighbours and to trap each molecule that strikes it while it's empty. Desorption follows from that by detailed balance. “At once” marks a constant over kT/h, about 10¹³ s⁻¹, where this theory fails and no spread is given. A reaction's rate is how fast an unreacted site is converted for good, if that were its only reaction. A product can fall back until its by-product leaves, or until a further step uses it up, which is assumed to take a second. Only the time that a site spends unreacted is counted, so a rate can exceed that step's. An H atom that splits off an arriving molecule on a metal is assumed not to return. The rate includes the wait for a molecule, so it can't exceed the collisions, and methods that all reach that limit may still differ on the barrier. Tunnelling, other conformers and a weakly bound molecule's free gliding are left out, so the spread isn't the whole error. These are single steps on an ideal face, and not rates of growth.", "celsius": [150, 250, 350], "pressures_Pa": {"precursor": 10}}, "surfaces": {"Cu(111)": {"is": "bare Cu(111)", "work_function_eV": {"r²SCAN+rVV10": 4.94}}, "TiO₂": {"is": "amorphous TiO₂ with 4.1 OH per nm²", "note": "This is one patch of 1.5 nm² of one glass, whose sites differ from each other and from other patches'. It has a hollow about 5 Å deep. In r²SCAN+rVV10 its three water molecules gain 1.35, 1.05 and 0.44 eV in turn, so the last is too weakly bound to stay even in moist air, and the second would probably desorb in a hot, dry reactor.", "slab's_band_edges_from_the_vacuum_eV": {"r²SCAN+rVV10": {"highest_filled": -7.82, "lowest_empty": -4.6}, "HSE06-D3(BJ)": {"highest_filled": -8.55, "lowest_empty": -4.15}}}}, "precursor_on_the_clean_surfaces": {"Cu(111)": {"cell": "1.48 nm², 108 atoms before the gas, 3×3 k-points and 540 eV", "whole_molecule": {"held_by": "2 bonds between its O and the face's Cu and 3 bonds between its Hf and the face's Cu", "shortest_distances_Å": {"its O to the face's Cu": 2.12, "its Hf to the face's Cu": 3.16}, "its_most_stretched_bond": "Hf–O, by 4%", "bader_charge_of_the_bound_molecule_e": -0.06, "binding_energy_eV": {"r²SCAN+rVV10": -1.99, "rev-vdW-DF2": -1.39, "optB88-vdW": -1.7, "spread": "0.60 eV (30%)"}, "vibrations": "calculated", "desorption": {"log10_prefactor_per_second_at_250_C": 19.8, "log10_rate_constant_per_second": {"r²SCAN+rVV10": [-3.6, 0.9, 3.9], "rev-vdW-DF2": [3.6, 6.7, 8.8], "optB88-vdW": [-0.1, 3.7, 6.2], "spread": [7.2, 5.8, 4.9]}}}, "fastest_reaction_by_r²SCAN+rVV10_at_250_C": {"equation": "Hf(OiPr)₄ → C₁₂H₂₇HfO₄* + H*, by C–H scission", "doubts": ["Some of these results are doubtful; see the notes after them."], "sort": "scission of one of its C–H bonds", "lengths_at_its_top_Å": {"C–H, parting": 1.74}, "bader_charge_of_the_gas's_atoms_at_its_end_e": 0.19, "barrier_eV": {"r²SCAN+rVV10": 0.97, "rev-vdW-DF2": 0.99, "optB88-vdW": 1.01, "spread": "0.04 eV (4%)"}, "top_eV": {"r²SCAN+rVV10": -1.02, "rev-vdW-DF2": -0.4, "optB88-vdW": -0.69, "spread": "0.62 eV (61%)"}, "reaction_energy_eV": {"r²SCAN+rVV10": -1.32, "rev-vdW-DF2": -0.68, "optB88-vdW": -0.97, "spread": "0.64 eV (48%)"}, "vibrations": "calculated", "log10_prefactor_per_second_at_250_C": 12.4, "notes_on_the_results": {"doubts": ["By r²SCAN+rVV10 at 250 °C its H could return within a second, so its rate holds only if that H is carried off."]}}, "log10_rate_of_the_fastest_reaction_per_site_per_second": {"r²SCAN+rVV10": [2.7, 3.9, 4.0], "rev-vdW-DF2": [2.3, 1.7, 0.9], "optB88-vdW": [2.2, 3.7, 3.2], "spread": [0.5, 2.2, 3.1]}, "other_reactions": [{"equation": "Hf(OiPr)₄ → Hf(OiPr)₃* + OiPr*", "r²SCAN+rVV10": {"top_eV": -1.44, "reaction_energy_eV": -1.75}, "notes_on_the_results": {"doubts": ["At 250 °C its product mostly falls back."]}}]}, "TiO₂": {"cell": "1.46 nm², 117 atoms before the gas, 1×1 k-points and 540 eV", "whole_molecule": {"held_by": "2 bonds between its O and the face's Ti and 2 bonds between its Hf and the face's O", "shortest_distances_Å": {"its O to the face's Ti": 2.01, "its Hf to the face's O": 2.21}, "its_most_stretched_bond": "Hf–O, by 12%", "bader_charge_of_the_bound_molecule_e": 0.2, "binding_energy_eV": {"r²SCAN+rVV10": -3.03, "rev-vdW-DF2": -2.46, "optB88-vdW": -3.02, "HSE06-D3(BJ)": -2.99, "ωB97M-V": -3.09, "spread": "0.63 eV (21%)"}, "vibrations": "calculated", "desorption": {"log10_prefactor_per_second_at_250_C": 23.5, "log10_rate_constant_per_second": {"r²SCAN+rVV10": [-11.1, -4.5, 0.0], "rev-vdW-DF2": [-4.3, 1.0, 4.6], "optB88-vdW": [-10.9, -4.3, 0.1], "HSE06-D3(BJ)": [-10.6, -4.1, 0.3], "ωB97M-V": [-11.9, -5.1, -0.5], "spread": [7.6, 6.1, 5.1]}}}, "fastest_reaction_by_r²SCAN+rVV10_at_250_C": {"equation": "O–H* + Hf(OiPr)₄ → O–Hf(OiPr)₃* + iPrOH", "doubts": ["Some of these results are doubtful; see the notes after them."], "sort": "exchange of its OiPr with the face's O–H", "reaction_energy_with_the_by_product_in_the_gas_eV": {"r²SCAN+rVV10": -1.44, "rev-vdW-DF2": -1.09, "optB88-vdW": -1.4, "HSE06-D3(BJ)": -1.53, "ωB97M-V": -1.49, "spread": "0.44 eV (31%)"}, "the_same_with_the_product_settled_to_a_lower_form_which_the_rates_do_not_use_eV": {"r²SCAN+rVV10": -1.97, "rev-vdW-DF2": -1.61, "optB88-vdW": -1.94, "HSE06-D3(BJ)": -2.04, "ωB97M-V": -2.01, "spread": "0.43 eV (22%)"}, "desorption_barrier_of_the_by_product_eV": {"r²SCAN+rVV10": 1.01, "rev-vdW-DF2": 0.95, "optB88-vdW": 1.06, "HSE06-D3(BJ)": 0.97, "ωB97M-V": 0.98, "spread": "0.11 eV (11%)"}, "vibrations": "calculated", "notes_on_the_results": {"doubts": ["No barrier was found on the path to its product, so its rate is an upper limit.", "A neighbouring proton served, and at the path's end its group hasn't got the reacting group's own in return."]}}, "log10_rate_of_the_fastest_reaction_per_site_per_second": {"r²SCAN+rVV10": [1.3, 4.0, 4.0], "rev-vdW-DF2": [3.7, 4.1, 4.0], "optB88-vdW": [1.1, 3.9, 4.0], "HSE06-D3(BJ)": [3.0, 4.0, 4.0], "ωB97M-V": [1.2, 4.0, 4.0], "spread": [2.6, 0.2, 0.0]}, "other_reactions": [{"equation": "Hf(OiPr)₄ → Hf(OiPr)₃* + OiPr*", "doubts": ["Some of these results are doubtful; see the notes after them."], "r²SCAN+rVV10": {"top_eV": -2.18, "reaction_energy_eV": -2.34}, "notes_on_the_results": {"doubts": ["At 250 °C its product mostly falls back.", "Another proposed path, which might be lower, came to nothing in DFT."]}}]}}, "comparison": {"about": "These are calculated steps on ideal slabs, and no forecast of whether or where a film grows, even where the methods agree. A rule that we built on such steps called 22 of 50 published cases of selective deposition rightly (44%), where always saying “no selectivity” gets 25. What follows comes from the same states as the rates above. The precursor's uptake is how often an empty site gains it for at least a second. Where the bound molecule stays that long, every collision is assumed to count, less any that a calculated saddle before that state turns back. Otherwise it's the collisions times the chance of its likeliest reaction that leaves its central atom there. It has a range where a product can fall back or carry that atom off, or where the whole molecule, if it ignored its neighbours, would fill most sites but leaves within a second, as the further step that uses that state up takes a second or no time. Where r²SCAN+rVV10 has a by-product leave within that second, its calculated exit is the further step, and gives no range.", "log10_of_the_precursor's_uptake_on_Cu(111)_over_that_on_TiO₂": {"r²SCAN+rVV10": [0.0, 0.0, 0.0], "rev-vdW-DF2": ["-1.2 to 0.0", "-2.4 to -0.7", "-3.1 to -1.7"], "optB88-vdW": [0.0, -0.1, -0.8], "spread": [1.2, 2.4, 3.1]}, "at_250_C": "By r²SCAN+rVV10, on Cu(111) the precursor is taken up by reacting (Hf(OiPr)₄ → C₁₂H₂₇HfO₄* + H*, by C–H scission), at about 10^4 s⁻¹. On Cu(111) that holds only if the H that it loses doesn't return, which is unlikely unless it reacts further, as the step is uphill in free energy even with that H gone as H₂. On TiO₂ the precursor binds by 3.0 eV and stays, and is assumed to be taken up at every collision, which is an upper limit, as any barrier on its way in is left out. Its calculated uptake is within tenfold on the two by r²SCAN+rVV10 and optB88-vdW, but left undecided between the two by rev-vdW-DF2. It's over 1 s⁻¹ on both by all 3 methods."}, "run_times": {"about": "Measured hours of all the calculations that this pair draws on, most of which other records share. A card is a GPU.", "programs": ["dft", "dft", "PET-MAD-S 1.6.0", "dft-python", "simple-dftd3 1.7"], "r²SCAN+rVV10": {"core_hours": 2598.91}, "rev-vdW-DF2": {"core_hours": 95.48}, "optB88-vdW": {"core_hours": 111.67}, "HSE06-D3(BJ)": {"core_hours": 54.68, "card_hours": 0.01}, "ωB97M-V": {"core_hours": 232.12, "card_hours": 0.02}, "searches, and other runs": {"core_hours": 447.39, "card_hours": 0.12}}}